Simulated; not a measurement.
{"formula": "MnPd2O6", "space_group": "Pnnm", "property": "altermagnetism and spin splitting", "method": {"name": "r²SCAN", "program": "dft", "known_error": "Its classing of a given order agreed with a second analysis for all 137 antiferromagnets in our tests, so it is as sure as the calculated order and structure."}, "notes": ["These values belong to the calculated collinear order, which may well not be the real one, and another order would have others.", "In the calculated order, spins are opposed in all of the Mn–Mn pairs at 4.38 Å and in none at 4.55 Å. The real crystal's pattern can be another.", "The remaining notes are on the crystal's structure and ground state.", "r²SCAN can choose the wrong magnetic order, or give one to a crystal that really has none."], "caution": "The crystal's structure or ground state is in some doubt; see the notes after the results.", "structure": {"cell": {"a": 4.383, "b": 4.546, "c": 9.039}, "sites": [["Mn", "2a", 0, 0, 0], ["Pd", "4e", 0, 0, 0.333], ["O", "4g", 0.26, 0.3357, 0], ["O", "8h", 0.2276, 0.8468, 0.1595]], "relaxed_in": "r²SCAN", "starting_structure": "a calculated one from the Alexandria database"}, "values": {"is_altermagnet": false, "largest_spin_moment_within_a_sphere_μB": 2.42, "best_other_order_less_best_altermagnet_meV_per_magnetic_atom": -9.4}, "ground_state": {"method": "r²SCAN", "program": "dft", "energy_above_hull_meV_per_atom": 22, "magnetic_order": "antiferromagnetic"}, "notes_on_the_results": {"notes": ["It isn't an altermagnet, since a translation takes one spin's atoms to the other's, which makes the two spins' bands the same at every k-point. Of the orders that were searched, the best altermagnet lies 9.4 meV per Mn higher. That compares the best order of each sort on the structure and k-points of the search's rougher runs, and so leaves out what each gains by relaxing.", "The remaining notes are on the crystal's structure and ground state.", "The crystal's relaxation began in space group P4_2/mnm with 18 atoms in the primitive cell, and didn't keep that symmetry.", "Without a U, the gap in r²SCAN of a compound with moments on an open d shell can be several times too narrow."]}}